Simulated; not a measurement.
{"formula": "MgPd6Sb2", "space_group": "C2/m", "property": "Bader charges", "method": {"name": "r²SCAN, with Bader's analysis of the density", "program": "our DFT code", "known_error": "In our tests on over 100 crystals, our DFT code's and VASP's mean charges of an element differed by 0.01 e in the median, and by about 0.3 e at most, in perchlorates, where our DFT code's match a calculation with all the electrons."}, "notes": ["Sites are numbered by element in the order of the structure's list, and are given only where an element's atoms differ by 0.05 e or more.", "A Bader charge is not an oxidation state: in a salt it's usually smaller, and in an alloy it also counts how the atoms share the space.", "Our own script averages the atoms' charges, and gives any maximum of the density on a bond between two like atoms of a non-metal or metalloid to those atoms.", "Electrons between the atoms, as in an electride, count as an atom's unless the density has a maximum there.", "The values leave out spin–orbit coupling."], "structure": {"cell": {"a": 8.762, "b": 4.243, "c": 8.288, "beta": 106.08}, "sites": [["Mg", "2a", 0, 0, 0], ["Pd", "4i", 0.0025, 0, 0.3211], ["Pd", "4i", 0.3364, 0, 0.4345], ["Pd", "4i", 0.3534, 0, 0.0869], ["Sb", "4i", 0.3135, 0, 0.75]], "relaxed_in": "r²SCAN", "starting_structure": "a calculated one from the Alexandria database"}, "values": {"mean_charges_e": {"Mg": 1.61, "Pd": -0.4, "Sb": 0.4}, "charges_of_unlike_sites_e": {"Pd1": -0.38, "Pd2": -0.22, "Pd3": -0.6}, "mean_basin_volumes_Å3": {"Mg": 5.4, "Pd": 17.6, "Sb": 18.7}}, "ground_state": {"method": "r²SCAN", "program": "our DFT code", "energy_above_hull_meV_per_atom": 46, "magnetic_order": "none"}, "run_times": {"this_property": ["Our DFT code, r²SCAN single point with Bader charges (9 atoms, 576 k-points): 15 s on 16 vCPUs (AMD EPYC)."]}}